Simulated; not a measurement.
{"formula": "NpO(AsO4)", "space_group": "C2/c", "property": "band gap", "method": {"name": "HSE06, without phonons or spin–orbit coupling", "program": "dft", "known_error": "We have no test on such magnets, and in our tests on four magnetic dioxides of actinides HSE06 missed the measured gap by 0.3 eV on average."}, "notes": ["Whether the gap is direct is judged in the zone of the magnetic cell, which is twice as large as the crystal's primitive cell and folds its bands.", "Spin–orbit coupling, which is left out, splits a partly filled f shell, and may change this gap markedly.", "The remaining notes are on the crystal's structure and ground state.", "A partly filled 5f shell has several states in r²SCAN, and a calculation can end in one that is up to 0.1 eV per atom above the lowest, with another gap and another ranking of the magnetic orders.", "The ground state's moments on neptunium are the spins alone, without the orbital moments that spin–orbit coupling brings. The real moments on neptunium, and their order, may be quite different, or they may vanish.", "r²SCAN puts the filled 5f levels of neptunium too high and the empty ones too low, so the real gap may be much wider than r²SCAN's, as it was by 1.5 to 2 eV in our tests of three dioxides.", "r²SCAN can choose the wrong magnetic order, or give one to a crystal that really has none."], "values": {"band_gap_eV": 3.3, "gap_type": "direct", "least_direct_gap_eV": 3.3, "band_gap_with_spin_orbit_eV": null}, "structure": {"cell": {"a": 8.258, "b": 7.882, "c": 8.01, "beta": 120.48}, "sites": [["Np", "4a", 0, 0, 0], ["As", "4e", 0, 0.3877, 0.25], ["O", "4e", 0, 0.944, 0.25], ["O", "8f", -0.0123, 0.2638, 0.0708], ["O", "8f", 0.1922, 0.5105, 0.3427]], "relaxed_in": "r²SCAN", "starting_structure": "a calculated one from the Alexandria database"}, "ground_state": {"method": "r²SCAN", "program": "dft", "energy_above_hull_meV_per_atom": 0, "band_gap_eV": 1.15, "band_gap_with_spin_orbit_eV": 0.76, "magnetic_order": "antiferromagnetic"}, "notes_on_the_results": {"notes": ["HSE06 with spin–orbit coupling isn't set up here for magnets. The change that the coupling makes in r²SCAN would leave a gap of 2.90 eV, but what it does to this partly filled shell there needn't hold in HSE06."]}, "run_times": {"this_property": ["HSE06 single point with band energies, 2 runs (28 atoms, 20 k-points, bands at 7 k-points, spin-polarised): 14 to 24 min each on 16 vCPUs (Intel Xeon).", "PBEsol+U single point, 2 runs (28 atoms, 6 k-points, spin-polarised): 24 to 25 s each on 4 vCPUs.", "PBEsol+U search for the lowest filling of the orbitals (28 atoms, 6 k-points, spin-polarised, light settings): 2.3 min on 4 vCPUs (Intel Xeon).", "Together these used 10 vCPU-hours."]}}